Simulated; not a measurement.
{"formula": "Hf2ZrZn3", "space_group": "P4/mmm", "property": "electric field gradients and quadrupole couplings", "method": {"name": "r²SCAN", "program": "dft", "known_error": "In our tests on 74 crystals, 83 quadrupole couplings of various elements lay typically 10% from the measured ones, and within 25% four times in five, though small ones can be far off."}, "notes": ["The gradients are for atoms at rest. Vzz is the tensor's principal value of largest size. A coupling is the size of eQVzz/h, for the isotope's tabulated quadrupole moment Q (Stone, IAEA, INDC(NDS)-0833, 2021). A site's number counts its element's sites in the structure's order.", "Spin–orbit coupling is left out, which can move the gradients at and beside Hf. In our tests it moved some heavy elements' by next to nothing, and Bi's in Bi₂Se₃ by over half."], "caution": "Some of these results are doubtful; see the notes after them.", "values": {"sites": {"Hf": {"Vzz_1e21_V_per_m2": 0.85, "asymmetry": 0.0, "isotope": "177Hf", "quadrupole_coupling_size_MHz": 69.6, "highest_NQR_line_MHz": 14.9}, "Zr": {"Vzz_1e21_V_per_m2": -0.59, "asymmetry": 0.0, "isotope": "91Zr", "quadrupole_coupling_size_MHz": 2.52, "highest_NQR_line_MHz": 0.756}, "Zn1": {"Vzz_1e21_V_per_m2": -0.03}, "Zn2": {"Vzz_1e21_V_per_m2": 0.07, "asymmetry": 0.0, "Vzz_axis": "along c", "isotope": "67Zn", "quadrupole_coupling_size_MHz": 0.211, "highest_NQR_line_MHz": 0.063}}}, "structure": {"cell": {"a": 3.288, "c": 9.915}, "sites": [["Hf", "2g", 0, 0, 0.3347], ["Zr", "1a", 0, 0, 0], ["Zn", "1d", 0.5, 0.5, 0.5], ["Zn", "2h", 0.5, 0.5, 0.1719]], "relaxed_in": "r²SCAN", "starting_structure": "a calculated one from the Alexandria database"}, "ground_state": {"method": "r²SCAN", "program": "dft", "energy_above_hull_meV_per_atom": 22, "magnetic_order": "none"}, "notes_on_the_results": {"notes": ["At Zn1, a coarser mesh of k-points changes the gradient by 17%.", "At Zn2, a coarser mesh of k-points changes the gradient by 13%.", "At Hf and Zr, a coarser mesh of k-points may change the gradient by up to a quarter, or by 0.04 × 10²¹ V/m² where it is small.", "At Zn1 the asymmetry comes out as 0.00, with Vzz along c, and 67Zn's coupling and highest NQR line as 0.097 and 0.029 MHz. Only Vzz is given as a value, and it shows only that the gradient is near zero, since in a metal so small a one may be mostly the k-mesh's noise."]}, "run_times": {"this_property": ["r²SCAN single point with electric field gradients (6 atoms, 3,888 k-points): 16 s on 16 vCPUs (AMD EPYC).", "r²SCAN single point with electric field gradients (6 atoms, 1,800 k-points): 34 s on 4 vCPUs (AMD EPYC).", "Together these used 6.5 vCPU-minutes."]}}